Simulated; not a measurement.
{"formula": "Ru2TiSi", "space_group": "Fm-3m", "property": "relaxed structure and ground state", "method": {"name": "r²SCAN-L", "program": "VASP 6.6.1", "in_general": "The crystal is relaxed with density functional theory in VASP, a plane-wave PAW code, using r²SCAN-L, a meta-GGA functional that takes the density's Laplacian in place of the orbitals' kinetic energy, with spin. DFT starts from a learned potential's guess (PET-MAD or PET-OMat) where that lies near the starting structure, and from the starting structure too where the guess goes far. A few collinear magnetic orders are tried wherever a moment survives, and the relaxation keeps the starting symmetry unless such an order lowers it. All this is at 0 K, for perfectly ordered crystals, without zero-point energy, spin–orbit coupling, a Hubbard U or long-range dispersion forces. VASP gives the energies, forces and stresses, and our own optimiser moves the atoms and the cell, with the stress corrected for the finite cutoff. With moments it converges badly in VASP at these settings. In our tests on 16 small magnets a tenth of its runs failed, and only four crystals had a result after four or more hours on 16 CPUs. Four elements that it doesn't take here converged in it to energies that seem too low by over 0.1 eV per atom, and a compound could do the same.", "caveats": ["In our tests this functional took one or more elements, which it isn't run on, to energies that seem too low by over 0.1 eV per atom. A compound could do the same."]}, "structure": {"cell": {"a": 5.983}, "sites": [["Ru", "8c", 0.25, 0.25, 0.25], ["Ti", "4a", 0, 0, 0], ["Si", "4b", 0.5, 0.5, 0.5]], "relaxed_in": "r²SCAN-L", "starting_structure": "a calculated one from the Materials Cloud three-dimensional crystals database, as copied in the data set Massive Atomic Diversity", "before_relaxation": {"space_group": "Fm-3m", "cell": {"a": 5.933}, "sites": [["Ru", "8c", 0.25, 0.25, 0.25], ["Ti", "4a", 0, 0, 0], ["Si", "4b", 0.5, 0.5, 0.5]]}}, "values": {"volume_Å3_per_atom": 13.38, "density_g_per_cm3": 8.63, "formation_energy_eV_per_atom": -0.848, "band_gap_eV": 0.0, "magnetic_order": "none"}, "notes_on_the_results": {"notes": ["Relaxed Ru₂TiSi: space group Fm-3m, 4 atoms in the primitive cell, 13.38 Å³ per atom, 8.63 g/cm³", "Neighbours: Ru has 4 Ti at 2.59 Å, 4 Si at 2.59 Å and 6 Ru at 2.99 Å. Ti has 8 Ru at 2.59 Å and 6 Si at 2.99 Å. Si has 8 Ru at 2.59 Å and 6 Ti at 2.99 Å.", "Formation energy: −0.848 eV per atom, from hcp Ru (space group P6_3/mmc), hcp Ti (space group P6_3/mmc) and Si (space group Fd-3m).", "Magnetism: no moments. No lower state came from starting with parallel spins.", "Band gap (r²SCAN-L): none, or under 0.05 eV, as the valence and conduction bands touch or nearly do. They are at most 0.03 eV apart, and the search goes no further. The density of states at the Fermi level, averaged over about 0.1 eV, is under 0.02 per eV per atom."]}, "run_times": {"this_calculation": ["The learned potential PET-MAD, first guess at the structure, which DFT may not use (4 atoms): 12 s on 4 vCPUs (Intel Xeon).", "VASP, r²SCAN-L single point, 4 runs (4 atoms): from 31 s (432 k-points, light settings) to 84 s (8×8×8 k-mesh) on 4 vCPUs (Intel Xeon), summing to 3.7 min.", "The learned potential PET-OMat, finite-difference Hessian to precondition DFT's relaxation, 3 runs (4 atoms): 7 to 12 s each on 4 vCPUs (AMD EPYC), summing to 29 s.", "VASP, r²SCAN-L relaxation, 2 runs (4 atoms, 3 steps): 90 s (6×6×6 k-mesh) and 1.9 min (7×7×7 k-mesh) on 4 vCPUs (Intel Xeon).", "VASP, r²SCAN-L relaxation (4 atoms, 13×13×13 k-mesh, 3 steps): 2.2 min on 16 vCPUs (AMD EPYC).", "VASP, r²SCAN-L single point with band energies (4 atoms, 9×9×9 k-mesh, bands at 330 k-points): 3.4 min on 4 vCPUs (Intel Xeon).", "Together these used 81 vCPU-minutes."]}}